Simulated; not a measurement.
{"material": "amorphous Si₇₀Al₃₀ oxynitride with 67% N", "nominal_atomic_percent": {"Al": 12.57, "N": 38.92, "O": 19.17, "Si": 29.34}, "how_its_cells_were_made": "The learned potential PET-MAD-S 1.6 cooled 6 melts of about 99 atoms (starting temperature 3700 to 4300 K) at 81 to 94 K/ps, with its pressure corrected to DFT's, to 45% of their starting temperature, and then to 300 K in a few ps. VASP, in r²SCAN+rVV10 without spin, then relaxed each glass's atoms and volume at 0 K. Springs kept the hot anions from pairing. So fast a quench leaves more disorder than a real glass has, and the composition may really crystallise or unmix.", "cell": "Number 1 of 6. One cell's values scatter about the glass's.", "atoms_in_the_cell": {"Al": 13, "N": 39, "O": 19, "Si": 29}, "structure": {"method": "A learned potential's quench, last relaxed in r²SCAN+rVV10 by our DFT code.", "cubic_cell_side_angstrom": 10.438, "positions_angstrom": {"Al": [[4.81, 6.16, 8.86], [8.31, 2.0, 2.54], [7.36, 9.91, 2.87], [7.23, 1.19, 7.73], [5.74, 0.49, 0.89], [6.58, 3.86, 3.72], [0.59, 9.1, 6.4], [4.3, 5.9, 3.16], [0.6, 0.26, 9.12], [5.01, 8.93, 3.24], [3.12, 4.74, 0.23], [2.46, 0.61, 4.66], [7.28, 6.65, 2.66]], "N": [[10.35, 9.24, 8.11], [4.4, 4.25, 6.1], [8.62, 8.6, 10.39], [2.32, 8.56, 0.93], [0.26, 3.19, 5.68], [2.43, 8.81, 6.23], [6.97, 0.09, 9.24], [5.75, 2.7, 7.63], [4.9, 8.8, 5.05], [0.62, 1.67, 8.01], [0.12, 9.24, 2.9], [2.44, 3.17, 9.91], [7.09, 1.95, 4.11], [1.11, 6.96, 2.79], [3.54, 6.65, 10.24], [2.81, 9.33, 3.57], [3.83, 6.68, 7.4], [7.62, 0.57, 1.4], [8.68, 1.54, 6.62], [0.67, 4.42, 8.31], [3.48, 6.56, 4.62], [10.0, 1.78, 3.24], [0.62, 0.38, 5.39], [7.09, 3.31, 10.06], [8.62, 6.68, 8.73], [5.45, 0.2, 2.8], [3.11, 4.7, 2.23], [6.26, 7.56, 8.96], [0.49, 6.95, 9.68], [4.3, 1.14, 5.44], [5.05, 9.28, 0.22], [8.49, 10.16, 4.26], [7.34, 6.06, 0.87], [4.67, 9.48, 7.74], [6.65, 0.18, 6.32], [2.24, 2.36, 3.96], [8.77, 6.66, 3.7], [10.24, 7.87, 5.34], [4.93, 3.0, 3.3]], "O": [[4.79, 1.77, 10.19], [2.45, 8.58, 8.82], [6.7, 8.32, 2.72], [7.57, 7.24, 6.21], [9.48, 5.5, 6.3], [6.35, 5.41, 7.73], [9.72, 0.6, 10.21], [2.85, 2.58, 7.39], [7.81, 3.71, 2.2], [2.19, 0.51, 9.94], [6.01, 5.53, 3.26], [4.41, 7.49, 2.25], [4.68, 4.48, 9.62], [3.17, 1.85, 1.65], [9.4, 4.56, 0.14], [1.78, 5.31, 6.1], [0.52, 4.34, 3.15], [1.31, 5.13, 0.64], [7.04, 4.28, 5.41]], "Si": [[7.8, 0.87, 5.31], [9.72, 8.02, 9.07], [0.62, 2.92, 3.99], [0.39, 4.64, 6.58], [5.74, 9.29, 9.07], [7.84, 4.4, 0.62], [0.17, 5.24, 9.77], [1.42, 5.36, 2.31], [7.29, 6.78, 7.71], [10.19, 7.66, 3.64], [3.02, 1.73, 0.05], [6.04, 4.22, 6.62], [8.32, 10.32, 10.4], [7.64, 7.22, 10.13], [10.35, 1.7, 6.49], [3.36, 8.33, 7.54], [5.62, 3.1, 9.42], [3.32, 3.0, 2.82], [8.95, 6.77, 5.43], [5.15, 10.02, 6.16], [5.42, 1.51, 3.9], [3.28, 8.25, 4.89], [1.67, 8.63, 2.46], [1.62, 2.95, 8.45], [3.36, 5.68, 6.08], [2.01, 7.59, 10.0], [3.98, 8.07, 0.78], [4.19, 2.59, 6.56], [10.08, 0.16, 3.88]]}}, "density": {"method": "The volume that VASP's r²SCAN+rVV10 gave after the learned potential's quench.", "known_error": "It was 4% from the measured density (root mean square) in 45 oxide glasses and dense films.", "g_per_cm3": 2.94}, "thermal_conductivity": {"method": "Calculated by the harmonic theory of Allen and Feldman, in r²SCAN+rVV10 without spin, by our plane-wave PAW DFT code. That relaxed the cell's atoms again at its volume, to 0.003 eV/Å, and found its force constants by perturbation theory, at 500 eV and Γ. They were interpolated to 4×4×4 wavevectors, with the long-ranged forces of the Born charges. A mode's diffusivity sums its couplings to the others by the heat flux, and we gave that sum's delta function a Gaussian's standard deviation of 1.7 meV, which is four spacings of the lower half of the modes. The modes have Bose–Einstein statistics, and the structure is frozen at every temperature. Anharmonicity, the long free paths of sound waves, any electrons' heat and a film's interfaces are left out.", "known_error": "It usually reads low, and it failed its check on films. For about 55 bulk oxide glasses at room temperature, it gave a median 0.8 of the measured value, and 0.65 to 1.1 for eight in ten. About a quarter of those were measured as diffusivities, which we multiplied by our own heat capacities. For 19 oxide and nitride films the median was 0.8 too, but that range was 0.5 to 1.6, and it predicted the changes between one laboratory's films no better than assuming none. In–Zn and In–Ga–Zn oxides read 0.45 to 0.75, and no oxide of Hf or Zr could be checked. Other temperatures are nearly unchecked, and the cold values can be much lower still, as Si₃N₄'s was at 100 K.", "cautions": ["Some of these results are doubtful; see the notes after them."], "at_300_k_w_per_m_k": 1.36, "along_x_y_and_z_at_300_k_w_per_m_k": [1.41, 1.31, 1.36], "by_temperature_w_per_m_k": {"100 K": 0.52, "150 K": 0.826, "200 K": 1.06, "250 K": 1.23, "300 K": 1.36, "400 K": 1.53, "500 K": 1.64, "600 K": 1.7}, "notes_on_the_results": {"cautions": ["In this cell, halving or doubling the Gaussian changes the value at 100 K by 17%."]}}, "dielectric_response": {"method": "Perturbation theory in r²SCAN+rVV10 by our DFT code, on a shifted 2×2×2 mesh, with the ions' part from the harmonic modes at Γ. One soft mode can dominate that part in a cell.", "known_error": "These weren't themselves checked against measurements. In 356 oxide cells both constants were a median 2% above those of a method in VASP, whose static constant erred by about 25% against measured oxides. That one was 1.6 to 1.8 times too high for five of nine films with much La or Zr, and only 0.4 to 0.6 of the four highest measured constants, those of Nb₂O₅, SrTa₂O₆, LaLuO₃ and a bismuth borate.", "electronic_dielectric_constant": 3.53, "static_dielectric_constant": 7.56, "mean_born_charges_e": {"Al": 2.83, "N": -2.32, "O": -1.99, "Si": 3.16}}, "run_times": ["r²SCAN+rVV10 relaxation, perturbation theory with a field and Allen–Feldman sums in our DFT code (100 atoms): 363 s on 16 vCPUs (AMD EPYC)."]}